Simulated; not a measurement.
{"formula": "RbTl2ErBr6", "space_group": "R3", "property": "effective masses", "method": {"name": "r²SCAN+rVV10 without spin–orbit coupling or phonons, as the bare bands' conductivity masses, averaged over each edge's carriers at 300 K", "program": "Our DFT code and BoltzTraP2 26.3.1"}, "notes": ["A carrier's mass is the harmonic mean over directions.", "The distance to the next band is the least at one k-point, among the states within 0.1 eV of the edge.", "Spin–orbit coupling on its heavy atoms can change the masses markedly.", "Real 4f levels, which are left out, can lie within the gap, and then take the place of a band edge.", "Coordinates of k are in the reciprocal axes of the conventional cell.", "The remaining notes are on the crystal's structure and ground state.", "Er is calculated as trivalent, with its 4f electrons held in the core, so their moment and levels are left out. Its PAW file is pslibrary's, regenerated with an added f projector that was set by agreement with VASP.", "The gap in r²SCAN+rVV10 is usually too narrow, but the 4f levels that are left out, above all Pr's and Tb's, can really lie inside a wide gap, and make the real one narrower still.", "With spin–orbit coupling a gap in r²SCAN+rVV10 is usually too narrow, so it needn't be nearer the real one than the gap without.", "The ground state's values with spin–orbit coupling are our DFT code's without it, plus the changes that VASP finds in r²SCAN, since our DFT code can't add it with our PAW files that hold 4f electrons in the core."], "caution": "Some of these results are doubtful; see the notes after them.", "structure": {"cell": {"a": 8.211, "c": 19.184}, "sites": [["Rb", "3a", 0, 0, 0], ["Tl", "3a", 0, 0, 0.2155], ["Tl", "3a", 0, 0, 0.7353], ["Er", "3a", 0, 0, 0.5151], ["Br", "9b", 0.0016, 0.7356, 0.6052], ["Br", "9b", 0.0766, 0.3628, 0.105]], "relaxed_in": "r²SCAN+rVV10", "starting_structure": "a calculated one from the Alexandria database"}, "values": {"electron_mass_mₑ": 1.2, "electron_masses_by_direction_mₑ": {"in the ab plane": 1.6, "along c": 0.87}, "electron_density_of_states_mass_mₑ": 3.9, "effective_density_of_conduction_states_at_300_K_per_cm3": 1.9e+20, "conduction_bottom_at": "near k = (0.15, 0.36, 0.9)", "distance_to_the_next_conduction_band_eV": 0.15, "hole_mass_mₑ": 4.0, "hole_masses_by_direction_mₑ": {"in the ab plane": 3.0, "along c": 14}, "hole_density_of_states_mass_mₑ": 5.3, "effective_density_of_valence_states_at_300_K_per_cm3": 3e+20, "valence_top_at": "Γ", "distance_to_the_next_valence_band_eV": 0.14}, "ground_state": {"method": "r²SCAN+rVV10", "program": "our DFT code", "energy_above_hull_meV_per_atom": 38, "magnetic_order_without_4f_moments": "none"}, "notes_on_the_results": {"notes": ["The remaining notes are on the crystal's structure and ground state.", "The crystal's relaxation moved far from the starting structure.", "The ground state's band edges weren't searched for again with spin–orbit coupling, so its gap with that may be too wide."], "on_the_method": {"known_error": "We have no test on bands as narrow as its holes', whose masses depend strongly on the functional, and whose real carriers often hop as small polarons."}}, "run_times": {"this_property": ["Our DFT code, r²SCAN+rVV10 single point with band energies, 2 runs (10 atoms, 3×3×3 k-mesh): 8 s (bands at 1 k-point) and 21 s (bands at 30 k-points) on 4 vCPUs (Intel Xeon).", "Our DFT code, r²SCAN+rVV10 single point with band energies, 4 runs (10 atoms, 3×3×3 k-mesh): from 26 s (bands at 247 k-points) to 34 s (bands at 320 k-points) on 16 vCPUs (Intel Xeon), summing to 1.9 min.", "BoltzTraP2, band interpolation and Boltzmann transport (10 atoms, 5 bands, 469 irreducible k-points): 4 s on 4 vCPUs (AMD EPYC).", "Together these used 33 vCPU-minutes."]}}